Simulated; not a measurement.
{"formula": "Ta4NiP", "space_group": "P4/mcc", "property": "surface energy and work function", "of": {"face": "(0 0 1)", "termination": "half a plane of NiP, with 4 Ta at 1.23 Å beneath it as cut"}, "method": {"name": "r²SCAN on a slab", "program": "dft", "known_error": "In our r²SCAN tests, work functions were 0.2 eV too low on average and up to 0.7 (37 faces of 16 crystals), and five elements' mean surface energies within 21% of measurement; compounds' are untested."}, "notes": ["The slab has no spin, so any moment that Ni would take up at the face is left out.", "The surface stress is rough: in our test on one face of a metal, it went from 0.8 to 1.9 N/m with the mesh and the thickness.", "The cut leaves half of one plane on each side, and a face that ends in a whole plane can have very different values.", "The slab is bare and stoichiometric. A learned potential (PET-OMat) chose its cut and starting positions, from which r²SCAN relaxed it. A reconstruction may have been missed, and no other thickness was tried.", "The values leave out spin–orbit coupling.", "The remaining notes are on the crystal's structure and ground state.", "A real form can lie above another if it is made at high pressure or temperature. DFT can also misrank two forms, as r²SCAN puts rutile above anatase, and hcp Co above bcc."], "caution": "The crystal's structure or ground state is in some doubt; see the notes after the results.", "values": {"surface_energy_J_per_m2": 2.66, "work_function_eV": 4.43, "tensile_surface_stress_averaged_over_directions_N_per_m": 2.5, "outer_atoms_move_out_from_slab_middle_A": {"Ni": -0.02, "P": -0.09}}, "structure": {"cell": {"a": 6.13, "c": 4.923}, "sites": [["Ta", "8m", 0.1612, 0.3365, 0], ["Ni", "2a", 0, 0, 0.25], ["P", "2c", 0.5, 0.5, 0.25]], "relaxed_in": "r²SCAN", "starting_structure": "a calculated one from the Materials Project", "slab": {"atoms": 72, "thickness_A": 14.8, "surface_cell": {"a": 8.67, "b": 8.67, "gamma": 90.0}}}, "ground_state": {"method": "r²SCAN", "program": "dft", "energy_above_hull_meV_per_atom": 129, "magnetic_order": "none"}, "notes_on_the_results": {"notes": ["The cut breaks 31.9 Ta–Ta (2.89 to 3.17 Å), 10.6 Ta–Ni (2.60 Å), 10.6 Ta–P (2.61 Å), 2.7 Ni–Ni (2.46 Å) and 2.7 P–P (2.46 Å) bonds per nm², for the two new faces together.", "Another cut of this face gives 2.7 J/m², as the mean of its two sides.", "The remaining notes are on the crystal's structure and ground state.", "The crystal lies 129 meV per atom above another structure of this formula, one from our own calculations in space group P4/nbm."]}, "run_times": {"this_property": ["The learned potential PET-OMat, first guess at the structure, which DFT may not use (12 atoms): 9 s on 4 vCPUs (Intel Xeon).", "The learned potential PET-OMat, screening and relaxations of candidate slabs, 3 runs (at most 112 atoms): from 34 s (1 face) to 3.8 min (13 faces) on 16 vCPUs (AMD EPYC), summing to 5.3 min.", "r²SCAN relaxation in a fixed cell, 5 runs (cell with vacuum): from 34 s (24 atoms, 48 k-points, 6 steps) to 2.5 min (72 atoms, 25 k-points, 7 steps) on 16 vCPUs (AMD EPYC), summing to 5.5 min.", "r²SCAN single point, 9 runs: from 9 s (12 atoms, 1,134 k-points) to 1.8 min (72 atoms, 49 k-points, cell with vacuum) on 16 vCPUs (AMD EPYC), summing to 6.2 min.", "Together these used 4.5 vCPU-hours.", "These runs were for 5 cuts of its faces together."]}}